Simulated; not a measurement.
{"formula": "SrYCuTeS2", "space_group": "Cmcm", "property": "lattice thermal conductivity", "of": {"temperature_K": 300}, "method": {"name": "harmonic phonons by finite displacements in r²SCAN+rVV10", "program": "Our DFT code for the forces and phonopy 4.13 for the interpolation, with our own scripts for the force constants and sums", "known_error": "In our tests of r²SCAN, 11 of 136 crystals with a measured structure had an imaginary mode, and in 7 crystals whose lowest mode was at 20i to 73i cm⁻¹, VASP's lay within 9 cm⁻¹ of it."}, "notes": ["Wavevectors q are in the reciprocal axes of the conventional cell. After ≡ comes the shortest equivalent one.", "The values leave out spin–orbit coupling.", "The remaining notes are on the crystal's structure and ground state.", "r²SCAN+rVV10 puts Cu's and Ag's filled d levels too high, so such a compound's gap is typically 0.6 to 1.1 eV too narrow, and can close."], "structure": {"cell": {"a": 4.014, "b": 13.889, "c": 10.936}, "sites": [["Sr", "4c", 0, 0.2136, 0.25], ["Y", "4a", 0, 0, 0], ["Cu", "4c", 0, 0.5209, 0.25], ["Te", "4c", 0, 0.9007, 0.25], ["S", "8f", 0, 0.3796, 0.5799]], "relaxed_in": "r²SCAN+rVV10", "starting_structure": "a calculated one from the Open Quantum Materials Database"}, "values": {"conductivity_W_per_m_K": null}, "ground_state": {"method": "r²SCAN+rVV10", "program": "our DFT code", "energy_above_hull_meV_per_atom": 67, "magnetic_order": "none"}, "notes_on_the_results": {"notes": ["No conductivity was calculated, since the Boltzmann equation needs every phonon to be real.", "There are imaginary modes at 2 of the 6 wavevectors that were calculated. The lowest calculated mode is 23i cm⁻¹ at the zone-boundary point q = (1, 0, 0) ≡ (0, 1, 0). It has 28% of its kinetic energy on Te, 24% on Sr, 21% on Y, 15% on S and 13% on Cu, and moves the atoms mostly along c. So the crystal would probably distort at 0 K, unless zero-point motion prevents it. Heat can make such a structure stable, which harmonic phonons can't show."]}, "run_times": {"this_property": ["Our DFT code, r²SCAN+rVV10 single point, 56 runs: from 9 s (12 atoms, 192 k-points) to 74 s (24 atoms, 96 k-points) on 16 vCPUs, summing to 40 min.", "Our DFT code, r²SCAN DFPT permittivity and Born charges with their ground state (12 atoms, 96 k-points, 324-point k-mesh for the density and further k-points of its own for the field's response): 77 s on 16 vCPUs (AMD EPYC).", "phonopy, phonon spectrum and thermal properties from given force constants (12 atoms): 3 s on 4 vCPUs (AMD EPYC).", "phonopy, phonon density of states from given force constants (12 atoms): 2 s on 4 vCPUs (AMD EPYC).", "Together these used 11 vCPU-hours."]}}